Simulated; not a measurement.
{"formula": "Pr2PdGa12", "space_group": "P4/nbm", "property": "relaxed structure and formation energy", "method": {"name": "r²SCAN", "program": "our DFT code", "known_error": "On compounds of trivalent lanthanides with 4f in the core in our tests, it missed measured volumes by 1.5% and five formation enthalpies by 0.1 eV per atom on average. Its competing phases and elements may have used any of our builds. Put on one zero, their energies agreed within 0.13 meV per atom in nine of ten, but about one magnetic run in fifty ended in another state."}, "notes": ["A learned potential took the relaxation's first steps, and DFT finished it. No distortion of lower symmetry was looked for, except any that an order of spins or orbitals brings, so the crystal may be unstable against one.", "The hull is built from a list of measured and predicted phases of these elements, in the same method. Most of those were relaxed by a learned potential and then loosely by DFT, which in a few left the potential's cell as it was.", "The states at the Fermi level are averaged over about 0.1 eV.", "A label such as Ga1 counts that element's sites, in the structure's order.", "The formation energy is relative to double hcp Pr, fcc Pd (ferromagnetic in r²SCAN, unlike the real metal; the moments lower that metal by about 10 meV per Pd atom) and α-Ga.", "Our list of phases has no other structure of this formula, so none was compared.", "Pr is calculated as trivalent, with its 4f electrons held in the core, so their moment and levels are left out. Its PAW file is pslibrary's, regenerated with an added f projector that was set by agreement with VASP.", "Holding 4f in the core leaves false steps in formation energy from one lanthanide to the next. The energy above the hull mostly cancels these steps. A frozen 4f shell overstates the lanthanides' contraction."], "structure": {"origin_choice": 2, "cell": {"a": 6.114, "c": 15.4}, "sites": [["Pr", "4h", 0.75, 0.25, 0.246], ["Pd", "2c", 0.75, 0.25, 0], ["Ga", "4g", 0.25, 0.25, 0.1852], ["Ga", "4g", 0.25, 0.25, 0.3449], ["Ga", "8m", 0.0003, 0.9997, 0.0881], ["Ga", "8m", 0.0777, 0.9223, 0.5695]], "relaxed_in": "r²SCAN", "before_relaxation": {"source": "a calculated one from the Materials Project", "space_group": "P4/nbm", "origin_choice": 2, "cell": {"a": 6.126, "c": 15.719}, "sites": [["Pr", "4h", 0.75, 0.25, 0.2491], ["Pd", "2c", 0.75, 0.25, 0], ["Ga", "4g", 0.25, 0.25, 0.1853], ["Ga", "4g", 0.25, 0.25, 0.3422], ["Ga", "8m", 0.0007, 0.9993, 0.0878], ["Ga", "8m", 0.0738, 0.9262, 0.5713]]}}, "values": {"formation_energy_eV_per_atom": -0.473, "energy_above_hull_meV_per_atom": 0, "band_gap_eV": 0.0, "states_at_fermi_level_per_eV_per_atom": 0.25, "unenhanced_sommerfeld_coefficient_mJ_per_K2_per_mol_of_atoms": 0.58, "density_g_per_cm3": 7.07, "volume_Å3_per_atom": 19.19, "magnetic_order_without_4f_moments": "none", "dimensions_of_bonding": 3, "is_polar": false, "nearest_neighbours_Å": {"Ga–Ga": 2.46, "Pd–Ga": 2.55, "Pr–Ga": 3.2}, "neighbours": {"Pr": "14 Ga at 3.20 to 3.41 Å", "Pd": "8 Ga at 2.55 Å [cube]", "Ga1": "5 Ga (1 at 2.46 and 4 at 2.63 Å) and 4 Pr at 3.20 Å", "Ga2": "5 Ga (1 at 2.46 and 4 at 2.62 Å) and 4 Pr at 3.41 Å", "Ga3": "2 Pd at 2.55 Å, 7 Ga (2 at 2.63, 1 at 2.71 and 4 at 3.06 Å) and 2 Pr at 3.25 and 3.26 Å", "Ga4": "10 Ga (3 at 2.53 to 2.62 and 7 at 2.98 to 3.20 Å) and 1 Pr at 3.21 Å"}, "shortest_distances_of_other_pairs_Å": {"Pr–Pd": 3.79}, "lowest_mixture_of_other_formulas": [{"formula": "PrPdGa6", "space_group": "P4/mmm", "share_of_atoms": 0.533, "formation_energy_eV_per_atom": -0.54, "structure_is_by_analogy": true}, {"formula": "PrGa6", "space_group": "P4/nbm", "share_of_atoms": 0.467, "formation_energy_eV_per_atom": -0.387, "structure_is_from": "the Materials Project"}], "energy_above_that_mixture_meV_per_atom": -5}, "measured": ["The measured magnetic order is antiferromagnetic, from magnetic measurements, on a single crystal, at low temperature (Kangas et al., Journal of Alloys and Compounds, 2012). The calculation holds the 4f electrons of Pr in the core, and so leaves out their moments.", "The measured Néel temperature is 18 K, from magnetic measurements, on a single crystal (Kangas et al., Journal of Alloys and Compounds, 2012). The calculation holds the 4f electrons of Pr in the core, and so leaves out their moments.", "A real order can be non-collinear, or repeat over a longer distance than any of the few arrangements that are calculated."], "notes_on_the_results": {"notes": ["The relaxed crystal is itself among the listed phases, one from the Materials Project, and the Materials Project or the COD lists a sample in its space group.", "No moments survive from a start with parallel spins."]}, "run_times": {"relaxation_and_ground_state": ["The learned potential PET-OMat, first guess at the structure, which DFT may not use (30 atoms): 10 s on 4 vCPUs (Intel Xeon).", "Our DFT code, r²SCAN single point, 2 runs (30 atoms): 37 s (16 k-points, spin-polarised) and 37 s (64 k-points, light settings) on 4 vCPUs (AMD EPYC).", "Our DFT code, r²SCAN single point, 2 runs (30 atoms): 16 s (64 k-points, spin-polarised, light settings) and 37 s (192 k-points) on 16 vCPUs.", "Our DFT code, r²SCAN relaxation (30 atoms, 72 k-points, 6 steps): 23 s on 16 vCPUs (AMD EPYC).", "Our DFT code, r²SCAN single point with band energies (30 atoms, 100 k-points, bands at 63 k-points): 35 s on 16 vCPUs (Intel Xeon).", "Together these used 35 vCPU-minutes."]}}